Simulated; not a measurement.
{"formula": "KTlMnBr4", "space_group": "P2_1/m", "property": "orbital make-up of the electronic states", "method": {"name": "r²SCAN+U+rVV10 (U = 1.7 eV on Mn), with Löwdin's projections of the states", "program": "our DFT code", "known_error": "In our tests on eleven compounds of Cr to Ni, VASP's U, which acts on other orbitals than our DFT code's, gave the d states 1 to 9 points more of the valence edge, in one made the lowest empty state another band's, and moved the d states' centre up by up to 0.4 eV and the anion's p down by up to 0.6 in the five where those were compared, while another choice of orbitals often changes a share by 10 to 60% of itself."}, "notes": ["Our DFT code projects the states on free atoms' orbitals, made orthogonal by Löwdin's method, and our own script averages over energy, so counts and shares are approximate.", "A shell's centre is the mean energy of the middle 80% of its filled states, over all its element's atoms, and its marks are the means around their 10% and 90% points. Its count includes its share of the bonds, so a formally empty shell has one too.", "Energies are from the valence-band top, and states are counted down to −12 eV, or −17 for K 3p, Tl 6s, Tl 6p and Br 4p. A shell may have gaps between its marks, so its centre is a mean and needn't be a level. Weight in a distant band can pull a mark far out, and the centre too.", "The U lowers the filled states of the shell that it acts on and raises the empty ones, so these figures depend on its size.", "The shares of the highest filled and the lowest empty state are means over any states that are degenerate with them. Those within 0.3 eV can differ, since a flatter band nearby can outweigh that state.", "The rest of the states lies in shells that aren't named, such as most elements' outer s, or in no orbital, as between the atoms. Most metals' empty p shells aren't projected on, so their neighbours' counts and shares take in part of that weight.", "These states are calculated without spin–orbit coupling, which would split Br 4p and Tl 6p.", "The remaining notes are on the crystal's structure and ground state.", "In our tests on five chlorides and bromides, the gap in r²SCAN with a U was up to 1.5 eV too narrow.", "With spin–orbit coupling a gap in r²SCAN+U+rVV10 is usually too narrow, so it needn't be nearer the real one than the gap without.", "r²SCAN+U+rVV10 can choose the wrong magnetic order, or give one to a crystal that really has none."], "values": {"filled_shells": {"K 3p": {"electrons_per_atom": 6.0, "centre_eV": -12.23, "lower_mark_eV": -12.3, "upper_mark_eV": -12.2}, "Tl 6s": {"electrons_per_atom": 2.0, "centre_eV": -3.34, "lower_mark_eV": -4.4, "upper_mark_eV": -0.5}, "Tl 6p": {"electrons_per_atom": 0.8, "centre_eV": null, "lower_mark_eV": null, "upper_mark_eV": -1.1}, "Mn 3d": {"electrons_per_atom": 5.2, "centre_eV": -2.81, "lower_mark_eV": -3.5, "upper_mark_eV": -0.5}, "Br 4p": {"electrons_per_atom": 5.6, "centre_eV": -1.49, "lower_mark_eV": -3.2, "upper_mark_eV": -0.4}}, "shares_within_0.3_eV_of_the_valence_band_top_percent": {"Br 4p": 75, "Mn 3d": 17, "Tl 6s": 6, "the rest": 1}, "shares_within_0.3_eV_of_the_conduction_band_bottom_percent": {"Tl 6p": 40, "Mn 3d": 37, "Br 4p": 6, "the rest": 17}, "shares_of_the_highest_filled_state_percent": {"Br 4p": 72, "Mn 3d": 14, "Tl 6s": 12, "the rest": 1}, "shares_of_the_lowest_empty_state_percent": {"Tl 6p": 51, "Mn 3d": 15, "Br 4p": 4, "the rest": 29}}, "structure": {"cell": {"a": 7.445, "b": 7.35, "c": 8.921, "beta": 108.1}, "sites": [["K", "2e", 0.2271, 0.25, 0.0583], ["Tl", "2e", 0.2566, 0.25, 0.5637], ["Mn", "2e", 0.7746, 0.25, 0.2], ["Br", "2e", 0.584, 0.25, 0.3848], ["Br", "2e", 0.5854, 0.25, 0.9142], ["Br", "4f", -0.0069, 0.0078, 0.7434]], "relaxed_in": "r²SCAN+U+rVV10 (U = 1.7 eV on Mn)", "starting_structure": "a calculated one from the Alexandria database"}, "ground_state": {"method": "r²SCAN+U+rVV10", "program": "our DFT code", "energy_above_hull_meV_per_atom": 45, "magnetic_order": "antiferromagnetic"}, "notes_on_the_results": {"notes": ["Part of Tl 6p lies far down, among the s bands, which pull its lower mark down to −13.9 eV, and can pull its centre too, which comes out at −4.05 eV, so neither is given as a value.", "The highest energy at which K 3p holds most of the states is −12.17 eV, and the next band begins 2.30 eV above that."]}, "run_times": {"this_property": ["Our DFT code, r²SCAN+U+rVV10 single point with density of states (28 atoms, 3×3×3 k-mesh, 252-point k-mesh for the density of states, spin-polarised): 3.6 min on 16 vCPUs (AMD EPYC)."]}}